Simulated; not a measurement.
{"series": "Permittivity and gap: rock-salt MgO with 4 Be for Mg in 16 formula units, with its cations in a quasi-random order, as a (001) film clamped to the lattice of an electrode", "what_changes": "the electrode", "about": "These values are gathered from the members' own records, and the series may have further members that aren't given here. A pair of members is compared in the methods that have both. The methods disagree on it if two put it in opposite orders, each by more than any stated margin, and it's otherwise too close to tell if one is within that margin. Signs are counted likewise. A percentage is null where the mean size is within the margin. Agreement between methods doesn't show that they're right.", "quantities": [{"quantity": "1000 over the static permittivity normal to the film", "methods_and_checks": ["DFT in VASP at 0 K, in small ordered cells, from structures that the learned potential PET-MAD proposed. Each functional has its own relaxations. Of the checks against measurements that bear on such cells, r²SCAN+rVV10 passed 2 and missed 2, as the members' records say. It missed the check of changes with doping and alloying. A doped cell is one arrangement in one shape of cell, either of which can decide the sign of a change. Measured films of about Mg₁₃Be₃O₁₆ have a permittivity of 18 (Lee and others), nearly twice MgO's, which this method misses: r²SCAN+rVV10 gives about 9.6, against MgO's 9.5."], "members": [{"member": "NbN", "note": "As the cell repeats, its added Be atoms form endless rows of sites under 4 Å apart. By formal charges, its ions' shifts give a polarisation in µC/cm² of 5.9 in r²SCAN+rVV10, 4.5 in PBEsol and 4.8 in the LDA. Since the film keeps the shear of its dopants' order, lengths in its plane differ by up to 1.5% in r²SCAN+rVV10 from those of an unsheared film on that electrode, whose permittivity could differ by tens of percent. Its own record lists a doubt.", "r²SCAN+rVV10": 126.8, "PBEsol": 119.2, "LDA": 127.1}, {"member": "TiN", "note": "As the cell repeats, its added Be atoms form endless rows of sites under 4 Å apart. By formal charges, its ions' shifts give a polarisation in µC/cm² of 53 in r²SCAN+rVV10, 51.2 in PBEsol and 51 in the LDA. Since the film keeps the shear of its dopants' order, lengths in its plane differ by up to 1.5% in r²SCAN+rVV10 from those of an unsheared film on that electrode, whose permittivity could differ by tens of percent. Its own record lists a doubt.", "r²SCAN+rVV10": 112.4, "PBEsol": 99.6, "LDA": 108.1}, {"member": "VN", "note": "As the cell repeats, its added Be atoms form endless rows of sites under 4 Å apart. By formal charges, its ions' shifts give a polarisation in µC/cm² of 50.8 in r²SCAN+rVV10, 48.5 in PBEsol and 47.4 in the LDA. Since the film keeps the shear of its dopants' order, lengths in its plane differ by up to 1.5% in r²SCAN+rVV10 from those of an unsheared film on that electrode, whose permittivity could differ by tens of percent. Its own record lists a doubt.", "r²SCAN+rVV10": 89.1, "PBEsol": 75.3, "LDA": 85.8}], "agreement": {"margin": 0.9, "all methods": {"on_each_member's_sign": {"agree": 3, "disagree": 0}, "on_each_pair's_order": {"agree": 3, "disagree": 0}}, "PBEsol against r²SCAN+rVV10": {"on_each_member's_sign": {"agree": 3, "disagree": 0}, "on_each_pair's_order": {"agree": 3, "disagree": 0}, "mean_difference": -11.4, "mean_absolute_difference_as_percent_of_the_mean_size": 10.4, "mean_absolute_difference_in_changes_between_members_as_percent_of_their_mean_size": 16.4}, "LDA against r²SCAN+rVV10": {"on_each_member's_sign": {"agree": 3, "disagree": 0}, "on_each_pair's_order": {"agree": 3, "disagree": 0}, "mean_difference": -2.43, "mean_absolute_difference_as_percent_of_the_mean_size": 2.4, "mean_absolute_difference_in_changes_between_members_as_percent_of_their_mean_size": 12.2}}}, {"quantity": "1000 over the mean static permittivity", "methods_and_checks": ["DFT in VASP at 0 K, in small ordered cells, from structures that the learned potential PET-MAD proposed. Each functional has its own relaxations. Of the checks against measurements that bear on such cells, r²SCAN+rVV10 passed 2 and missed 2, as the members' records say. It missed the check of changes with doping and alloying. A doped cell is one arrangement in one shape of cell, either of which can decide the sign of a change. Measured films of about Mg₁₃Be₃O₁₆ have a permittivity of 18 (Lee and others), nearly twice MgO's, which this method misses: r²SCAN+rVV10 gives about 9.6, against MgO's 9.5."], "members": [{"member": "NbN", "note": "As the cell repeats, its added Be atoms form endless rows of sites under 4 Å apart. By formal charges, its ions' shifts give a polarisation in µC/cm² of 5.9 in r²SCAN+rVV10, 4.5 in PBEsol and 4.8 in the LDA. Since the film keeps the shear of its dopants' order, lengths in its plane differ by up to 1.5% in r²SCAN+rVV10 from those of an unsheared film on that electrode, whose permittivity could differ by tens of percent. Its own record lists a doubt.", "r²SCAN+rVV10": 79.7, "PBEsol": 81.2, "LDA": 82.5}, {"member": "TiN", "note": "As the cell repeats, its added Be atoms form endless rows of sites under 4 Å apart. By formal charges, its ions' shifts give a polarisation in µC/cm² of 53 in r²SCAN+rVV10, 51.2 in PBEsol and 51 in the LDA. Since the film keeps the shear of its dopants' order, lengths in its plane differ by up to 1.5% in r²SCAN+rVV10 from those of an unsheared film on that electrode, whose permittivity could differ by tens of percent. Its own record lists a doubt.", "r²SCAN+rVV10": 100.0, "PBEsol": 96.9, "LDA": 100.3}, {"member": "VN", "note": "As the cell repeats, its added Be atoms form endless rows of sites under 4 Å apart. By formal charges, its ions' shifts give a polarisation in µC/cm² of 50.8 in r²SCAN+rVV10, 48.5 in PBEsol and 47.4 in the LDA. Since the film keeps the shear of its dopants' order, lengths in its plane differ by up to 1.5% in r²SCAN+rVV10 from those of an unsheared film on that electrode, whose permittivity could differ by tens of percent. Its own record lists a doubt.", "r²SCAN+rVV10": 103.4, "PBEsol": 92.7, "LDA": 97.8}], "agreement": {"margin": 0.8, "all methods": {"on_each_member's_sign": {"agree": 3, "disagree": 0}, "on_each_pair's_order": {"agree": 2, "disagree": 1}}, "PBEsol against r²SCAN+rVV10": {"on_each_member's_sign": {"agree": 3, "disagree": 0}, "on_each_pair's_order": {"agree": 2, "disagree": 1}, "mean_difference": -4.1, "mean_absolute_difference_as_percent_of_the_mean_size": 5.4, "mean_absolute_difference_in_changes_between_members_as_percent_of_their_mean_size": 51.5}, "LDA against r²SCAN+rVV10": {"on_each_member's_sign": {"agree": 3, "disagree": 0}, "on_each_pair's_order": {"agree": 2, "disagree": 1}, "mean_difference": -0.833, "mean_absolute_difference_as_percent_of_the_mean_size": 3.1, "mean_absolute_difference_in_changes_between_members_as_percent_of_their_mean_size": 35.4}}}, {"quantity": "the permittivity between fields of ±1 MV/cm normal to the film", "methods_and_checks": ["DFT in VASP at 0 K, in small ordered cells, from structures that the learned potential PET-MAD proposed. Each functional has its own relaxations. For such cells it has no check against measurements. A doped cell is one arrangement in one shape of cell, either of which can decide the sign of a change."], "members": [{"member": "NbN", "note": "As the cell repeats, its added Be atoms form endless rows of sites under 4 Å apart. Since the film keeps the shear of its dopants' order, lengths in its plane differ by up to 1.5% in r²SCAN+rVV10 from those of an unsheared film on that electrode, whose permittivity could differ by tens of percent. Its own record lists a doubt.", "r²SCAN+rVV10": 7.9, "PBEsol": 8.41, "LDA": 7.88}, {"member": "TiN", "note": "As the cell repeats, its added Be atoms form endless rows of sites under 4 Å apart. Since the film keeps the shear of its dopants' order, lengths in its plane differ by up to 1.5% in r²SCAN+rVV10 from those of an unsheared film on that electrode, whose permittivity could differ by tens of percent. Its own record lists a doubt.", "r²SCAN+rVV10": 8.88, "PBEsol": 10.0, "LDA": 9.25}, {"member": "VN", "note": "As the cell repeats, its added Be atoms form endless rows of sites under 4 Å apart. Since the film keeps the shear of its dopants' order, lengths in its plane differ by up to 1.5% in r²SCAN+rVV10 from those of an unsheared film on that electrode, whose permittivity could differ by tens of percent. Its own record lists a doubt.", "r²SCAN+rVV10": 11.2, "PBEsol": 13.3, "LDA": 11.7}], "agreement": {"margin": 0.3, "all methods": {"on_each_member's_sign": {"agree": 3, "disagree": 0}, "on_each_pair's_order": {"agree": 3, "disagree": 0}}, "PBEsol against r²SCAN+rVV10": {"on_each_member's_sign": {"agree": 3, "disagree": 0}, "on_each_pair's_order": {"agree": 3, "disagree": 0}, "mean_difference": 1.24, "mean_absolute_difference_as_percent_of_the_mean_size": 13.3, "mean_absolute_difference_in_changes_between_members_as_percent_of_their_mean_size": 48.2}, "LDA against r²SCAN+rVV10": {"on_each_member's_sign": {"agree": 3, "disagree": 0}, "on_each_pair's_order": {"agree": 3, "disagree": 0}, "mean_difference": 0.283, "mean_absolute_difference_as_percent_of_the_mean_size": 3.2, "mean_absolute_difference_in_changes_between_members_as_percent_of_their_mean_size": 15.8}}}, {"quantity": "the gap, in eV", "methods_and_checks": ["DFT in VASP at 0 K, in small ordered cells, from structures that the learned potential PET-MAD proposed. Each functional has its own relaxations, but for the hybrids and any G₀W₀, which are on the r²SCAN+rVV10 structures. Of the checks against measurements that bear on such cells, HSE06 passed 1 and missed none, as the members' records say. A doped cell is one arrangement in one shape of cell, either of which can decide the sign of a change."], "members": [{"member": "NbN", "note": "As the cell repeats, its added Be atoms form endless rows of sites under 4 Å apart. Since the film keeps the shear of its dopants' order, lengths in its plane differ by up to 1.5% in r²SCAN+rVV10 from those of an unsheared film on that electrode, whose permittivity could differ by tens of percent. Its own record lists a doubt.", "r²SCAN+rVV10": 4.75, "PBEsol": 3.89, "LDA": 4.13, "HSE06": 5.73, "dielectric-dependent hybrid": 7.15}, {"member": "TiN", "note": "As the cell repeats, its added Be atoms form endless rows of sites under 4 Å apart. Since the film keeps the shear of its dopants' order, lengths in its plane differ by up to 1.5% in r²SCAN+rVV10 from those of an unsheared film on that electrode, whose permittivity could differ by tens of percent. Its own record lists a doubt.", "r²SCAN+rVV10": 5.37, "PBEsol": 4.45, "LDA": 4.75, "HSE06": 6.34, "dielectric-dependent hybrid": 7.74}, {"member": "VN", "note": "As the cell repeats, its added Be atoms form endless rows of sites under 4 Å apart. Since the film keeps the shear of its dopants' order, lengths in its plane differ by up to 1.5% in r²SCAN+rVV10 from those of an unsheared film on that electrode, whose permittivity could differ by tens of percent. Its own record lists a doubt.", "r²SCAN+rVV10": 5.63, "PBEsol": 4.67, "LDA": 5.0, "HSE06": 6.61, "dielectric-dependent hybrid": 8.03}], "agreement": {"margin": 0.02, "all methods": {"on_each_member's_sign": {"agree": 3, "disagree": 0}, "on_each_pair's_order": {"agree": 3, "disagree": 0}}, "PBEsol against r²SCAN+rVV10": {"on_each_member's_sign": {"agree": 3, "disagree": 0}, "on_each_pair's_order": {"agree": 3, "disagree": 0}, "mean_difference": -0.913, "mean_absolute_difference_as_percent_of_the_mean_size": 17.4, "mean_absolute_difference_in_changes_between_members_as_percent_of_their_mean_size": 11.4}, "LDA against r²SCAN+rVV10": {"on_each_member's_sign": {"agree": 3, "disagree": 0}, "on_each_pair's_order": {"agree": 3, "disagree": 0}, "mean_difference": -0.623, "mean_absolute_difference_as_percent_of_the_mean_size": 11.9, "mean_absolute_difference_in_changes_between_members_as_percent_of_their_mean_size": 1.1}, "HSE06 against r²SCAN+rVV10": {"on_each_member's_sign": {"agree": 3, "disagree": 0}, "on_each_pair's_order": {"agree": 3, "disagree": 0}, "mean_difference": 0.977, "mean_absolute_difference_as_percent_of_the_mean_size": 18.6, "mean_absolute_difference_in_changes_between_members_as_percent_of_their_mean_size": 1.1}, "dielectric-dependent hybrid against r²SCAN+rVV10": {"on_each_member's_sign": {"agree": 3, "disagree": 0}, "on_each_pair's_order": {"agree": 3, "disagree": 0}, "mean_difference": 2.39, "mean_absolute_difference_as_percent_of_the_mean_size": 45.5, "mean_absolute_difference_in_changes_between_members_as_percent_of_their_mean_size": 3.4}}}]}